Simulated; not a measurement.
{"formula": "Cs3ScSb2Te6", "space_group": "C2/m", "property": "electric field gradients and quadrupole couplings", "method": {"name": "r²SCAN+rVV10", "program": "dft", "known_error": "In our tests on 74 crystals, 83 quadrupole couplings of various elements lay typically 10% from the measured ones, and within 25% four times in five, though small ones can be far off."}, "notes": ["The gradients are for atoms at rest. Vzz is the tensor's principal value of largest size. A coupling is the size of eQVzz/h, for the isotope's tabulated quadrupole moment Q (Stone, IAEA, INDC(NDS)-0833, 2021). A site's number counts its element's sites in the structure's order.", "Spin–orbit coupling is left out, which can move the gradients at and beside Sb and Te. In our tests it moved some heavy elements' by next to nothing, and Bi's in Bi₂Se₃ by over half.", "The remaining notes are on the crystal's structure and ground state.", "The gap in r²SCAN+rVV10 is typically 20 to 30% too narrow, by our tests.", "With spin–orbit coupling a gap in r²SCAN+rVV10 is usually too narrow, so it needn't be nearer the real one than the gap without."], "structure": {"cell": {"a": 7.71, "b": 13.347, "c": 9.178, "beta": 106.24}, "sites": [["Cs", "2a", 0, 0, 0], ["Cs", "4g", 0, 0.3288, 0], ["Sc", "2d", 0, 0.5, 0.5], ["Sb", "4h", 0, 0.1662, 0.5], ["Te", "4i", 0.2403, 0, 0.6872], ["Te", "8j", 0.2226, 0.3389, 0.6852]], "relaxed_in": "r²SCAN+rVV10", "starting_structure": "a calculated one from the Alexandria database"}, "values": {"sites": {"Cs1": {"Vzz_1e21_V_per_m2": -11.2, "asymmetry": 0.11, "isotope": "133Cs", "quadrupole_coupling_size_MHz": 0.929, "highest_NQR_line_MHz": 0.199}, "Cs2": {"Vzz_1e21_V_per_m2": -11.2, "asymmetry": 0.05, "isotope": "133Cs", "quadrupole_coupling_size_MHz": 0.931, "highest_NQR_line_MHz": 0.199}, "Sc": {"Vzz_1e21_V_per_m2": 0.69, "asymmetry": 0.21, "isotope": "45Sc", "quadrupole_coupling_size_MHz": 3.64, "highest_NQR_line_MHz": 0.778}, "Sb": {"Vzz_1e21_V_per_m2": -0.8, "asymmetry": 0.04, "Vzz_axis": "at 55° to its shortest bond (to Te)", "isotope": "121Sb", "quadrupole_coupling_size_MHz": 10.5, "highest_NQR_line_MHz": 3.14}, "Te1": {"Vzz_1e21_V_per_m2": -20.7, "asymmetry": 0.08}, "Te2": {"Vzz_1e21_V_per_m2": -20.8, "asymmetry": 0.13}}}, "ground_state": {"method": "r²SCAN+rVV10", "program": "dft", "energy_above_hull_meV_per_atom": 11, "magnetic_order": "none"}, "notes_on_the_results": {"notes": ["By Löwdin's projections, Sb's p orbital along the axis of Vzz holds 0.88 electrons, and the two across it 0.86 each on average. These counts move charge from anions to cations, so they compare only between sites with like neighbours, and to about 0.03 electron. In our tests an imbalance of under 0.2 electron followed the gradient poorly."]}, "run_times": {"this_property": ["r²SCAN+rVV10 single point with electric field gradients (12 atoms, 100 k-points): 13 s on 16 vCPUs (Intel Xeon).", "r²SCAN+rVV10 single point (12 atoms, 100 k-points): 26 s on 16 vCPUs (Intel Xeon).", "Together these used 10 vCPU-minutes."]}}